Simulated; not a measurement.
{"reaction": "Fe(thd)2 → Fe(thd) + thd", "what": "Loss of thd from bis(2,2,6,6-tetramethyl-3,5-heptanedionato)iron as a radical, in the gas", "ligands": {"thd": "2,2,6,6-tetramethyl-3,5-heptanedionato"}, "about": "Each species is calculated as one uncharged molecule in vacuum, in its lowest form found, whatever its form in a real solid, liquid or vapour. Molecules are chosen to fill series, and some have never been made.", "series": ["Loss of thd from M(thd)2 as a radical, in the gas", "Loss of X from FeX2 as a radical, in the gas"], "method": {"program": "The DFT code, in Gaussian basis sets, with all electrons and scalar relativity (X2C).", "structures": "Shapes, conformers and spins were searched with the learned potential OrbMol-v2. The lowest few of each spin were then relaxed in PBE0-D3(BJ), which also gave the harmonic vibrations. That used x2c-TZVPPall on C and H, and the energies' basis on other atoms.", "energies": "Single points on those structures, each with a search for lower electronic states, in x2c-TZVPPall (quadruple zeta from K on) with added diffuse functions, and with no counterpoise correction. Open shells are unrestricted, and so is a singlet where that lowers it. Each species has the spin that is lowest in ωB97M-V, which is the main method. ωB97M(2) is a double hybrid. Its second-order term can fail badly for a partly filled d shell, above all in the first row.", "thermal_terms": "An ideal gas at 1 bar, of rigid rotors with PBE0-D3(BJ)'s unscaled harmonic vibrations. The entropy of modes under about 100 cm⁻¹ is damped by Grimme's formula. Only one conformer counts, so entropies and free energies of floppy molecules are rough. All the methods share these terms, and the spin–orbit shift.", "charges_and_bond_orders": "Intrinsic charges and spin populations come from the DFT code's own form of intrinsic atomic orbitals, and bond orders are Wiberg–Mayer indices in similar orbitals.", "spin_orbit_coupling": "Only degenerate radicals' first-order lowering is counted, from their PBE0 orbitals, or for a free atom from the DFT code's built-in PBE atom."}, "check_against_measurements": "This reaction counts as unchecked, as the check had too few cases like it. On 30 measured transition metals' bond enthalpies (nearly all to F, Cl or methyl, and none of them to Zr or Hf), ωB97M-V is off by a mean of 18 kJ/mol (4.8%), and passes the marks that were set beforehand.", "check_of_the_search": "Of 139 random reactions that were searched again, with 2.5 times the effort and other random starts, 0 of 263 species and 2 of 32 saddles came out over 4 kJ/mol lower. The largest fall in a barrier was 41 kJ/mol (13%). The reaction enthalpies moved by a mean of 0.1 kJ/mol (0.04%). That leaves out 1 whose repeat hadn't ended.", "doubts": ["Some of these results are doubtful; see the notes after them."], "products_less_reactants": {"enthalpy_at_298_K_kJ_per_mol": {"ωB97M-V": 485.9, "PBE0-D3(BJ)": 474.6, "r²SCAN-D4": 486.1, "ωB97M(2)": 480.8}, "agreement": "The 4 values agree on its sign. They span 11 kJ/mol, or 2% of ωB97M-V's.", "its_parts_kJ_per_mol": {"ωB97M-V electronic energy": 496.4, "spin–orbit shift": 0.0, "PBE0-D3(BJ) zero-point energy": -11.6, "heating to 298 K": 1.1}, "PBE0-D3(BJ)_entropy_at_298_K_J_per_mol_K": 232, "ωB97M-V_Gibbs_energy_at_1_bar_kJ_per_mol": {"298 K": 417, "500 K": 367, "700 K": 318}, "D3(BJ)_dispersion's_part_of_PBE0's_value_kJ_per_mol": 14.7}, "the_broken_bond_in_PBE0-D3(BJ)": {"ligand": "thd", "binds": "by 2 of its 2 possible donor atoms", "distances_Å": {"Fe–O": [1.946, 1.946]}, "sum_of_those_bonds'_orders": 0.64, "ligand's_intrinsic_charge_e": -0.7, "ligand's_Bader_charge_e": -0.76, "electronic_energy_to_part_the_unrelaxed_fragments_kJ_per_mol": 532, "their_relaxation_afterwards_kJ_per_mol": {"the rest": -1, "the ligand": -46}}, "ceilings_on_the_rate": {"method": "A rough ceiling, as no path was searched: the equilibrium constant, times the rate at which the two products would rejoin if every collision of hard spheres 5 Å across did so, and at most kT/h. A barrier to rejoining, a change of spin or the need to line up makes the real rate lower, perhaps by powers of ten. It's the forward rate alone, in the high-pressure limit, so a small molecule at a reactor's pressure can be far slower, and a surface far faster. The rates aren't checked against measurements, and an error of 10 kJ/mol changes one 8-fold at 300 °C. The methods share their entropies, whose error can be tenfold too, and isn't in the spread.", "200 °C": {"log10_of_the_rate_per_s": {"ωB97M-V": -31.7, "PBE0-D3(BJ)": -30.5, "r²SCAN-D4": -31.7, "ωB97M(2)": -31.1}, "spread_across_methods_in_powers_of_ten": 1.3, "in_ωB97M-V": {"set_by": "the products' parting", "ΔH_kJ_per_mol": 485, "log10_of_the_prefactor_of_exp(−ΔH/RT)_per_s": 21.8}}, "300 °C": {"log10_of_the_rate_per_s": {"ωB97M-V": -22.3, "PBE0-D3(BJ)": -21.3, "r²SCAN-D4": -22.3, "ωB97M(2)": -21.8}, "spread_across_methods_in_powers_of_ten": 1.0, "in_ωB97M-V": {"set_by": "the products' parting", "ΔH_kJ_per_mol": 484, "log10_of_the_prefactor_of_exp(−ΔH/RT)_per_s": 21.8}}, "400 °C": {"log10_of_the_rate_per_s": {"ωB97M-V": -15.7, "PBE0-D3(BJ)": -14.8, "r²SCAN-D4": -15.7, "ωB97M(2)": -15.3}, "spread_across_methods_in_powers_of_ten": 0.9, "in_ωB97M-V": {"set_by": "the products' parting", "ΔH_kJ_per_mol": 482, "log10_of_the_prefactor_of_exp(−ΔH/RT)_per_s": 21.7}}}, "species": [{"species": "Fe(thd)2", "name": "bis(2,2,6,6-tetramethyl-3,5-heptanedionato)iron", "formula": "C22H38FeO4", "spin": "quintet", "⟨S²⟩_in_ωB97M-V": 6.019, "spins_tried": ["singlet", "triplet", "quintet"], "electronic_energies_of_other_low_spins_over_this_one_kJ_per_mol": {"triplet": {"ωB97M-V": 51.7, "PBE0-D3(BJ)": 73.4, "r²SCAN-D4": 42.9, "ωB97M(2)": 31.0}}, "starts_relaxed": {"by the learned potential": 62, "by DFT, until clearly higher": 7}, "in_PBE0-D3(BJ)": {"bonds_to_the_centre": [{"ligand": "thd", "count": 2, "binds": "by 2 of its 2 possible donor atoms", "distances_Å": {"Fe–O": [1.946, 1.946]}, "sum_of_those_bonds'_orders": 0.64, "ligand's_intrinsic_charge_e": -0.7}], "angles_degrees": {"O–Fe–O": [91, 119, 120]}, "centre's_charge_e": {"intrinsic": 1.4, "Bader": 1.51}, "centre's_intrinsic_spin_population": 3.73, "dipole_moment_D": 0.0, "highest_filled_level_eV": -5.44, "orbital_gap_eV": 4.3, "zero_point_energy_kJ_per_mol": 1483.1, "entropy_at_298_K_J_per_mol_K": 832, "strongest_harmonic_infrared_bands_[cm⁻¹,km/mol]": [[1461, 545], [1566, 1002], [1611, 795], [3047, 302], [3121, 319]], "atoms_Å": "Fe 0.000 0.000 0.000; C -3.154 -2.523 -3.670; C -2.133 -1.427 -3.401; C -0.887 -1.674 -4.256; C -2.740 -0.069 -3.767; C -1.682 -1.350 -1.944; O -0.830 -0.441 -1.704; C -2.189 -2.227 -0.980; C -1.831 -2.223 0.372; C -2.437 -3.221 1.356; C -3.137 -2.417 2.456; C -1.284 -4.023 1.967; C -3.435 -4.180 0.721; O -0.997 -1.416 0.887; H -2.756 -3.514 -3.441; H -3.423 -2.512 -4.729; H -4.070 -2.376 -3.095; H -1.158 -1.676 -5.314; H -0.143 -0.897 -4.087; H -0.436 -2.641 -4.020; H -3.636 0.131 -3.174; H -2.025 0.733 -3.591; H -3.023 -0.062 -4.822; H -2.908 -2.958 -1.301; H -2.441 -1.728 2.932; H -3.534 -3.095 3.215; H -3.969 -1.839 2.048; H -1.670 -4.710 2.723; H -0.558 -3.359 2.436; H -0.769 -4.611 1.204; H -4.287 -3.652 0.289; H -3.820 -4.857 1.486; H -2.973 -4.790 -0.057; C 4.561 0.333 -0.896; C 4.171 0.681 0.543; C 4.397 -0.538 1.441; C 5.035 1.834 1.034; C 2.674 0.987 0.552; O 1.940 0.035 0.146; C 2.189 2.226 0.981; C 0.838 2.586 1.021; C 0.399 3.966 1.504; C 1.553 4.867 1.921; C -0.538 3.760 2.697; C -0.372 4.630 0.359; O -0.114 1.823 0.672; H 4.415 1.189 -1.559; H 5.614 0.049 -0.936; H 3.961 -0.496 -1.268; H 3.794 -1.382 1.106; H 5.449 -0.828 1.416; H 4.131 -0.316 2.478; H 4.805 2.104 2.066; H 6.086 1.537 0.997; H 4.921 2.722 0.409; H 2.908 2.958 1.303; H 1.158 5.830 2.251; H 2.122 4.441 2.750; H 2.239 5.059 1.093; H -0.012 3.293 3.532; H -1.379 3.125 2.422; H -0.924 4.724 3.036; H -0.757 5.599 0.684; H 0.275 4.794 -0.505; H -1.211 4.008 0.048"}}, {"species": "Fe(thd)", "name": "(2,2,6,6-tetramethyl-3,5-heptanedionato)iron", "formula": "C11H19FeO2", "spin": "sextet", "⟨S²⟩_in_ωB97M-V": 8.758, "spins_tried": ["doublet", "quartet", "sextet"], "electronic_energies_of_other_low_spins_over_this_one_kJ_per_mol": {"broken-symmetry quartet (a mixture of spins, with ⟨S²⟩ = 4.07 in ωB97M-V)": {"ωB97M-V": 1.1, "PBE0-D3(BJ)": 26.0, "r²SCAN-D4": 18.2, "ωB97M(2)": 12.0}}, "starts_relaxed": {"by the learned potential": 86, "by DFT, until clearly higher": 5}, "in_PBE0-D3(BJ)": {"bonds_to_the_centre": [{"ligand": "thd", "count": 1, "binds": "by 2 of its 2 possible donor atoms", "distances_Å": {"Fe–O": [1.958, 1.958]}, "sum_of_those_bonds'_orders": 0.61, "ligand's_intrinsic_charge_e": -0.75}], "angles_degrees": {"O–Fe–O": [88]}, "centre's_charge_e": {"intrinsic": 0.75, "Bader": 0.73}, "centre's_intrinsic_spin_population": 4.73, "dipole_moment_D": 3.19, "highest_filled_level_eV": -4.65, "orbital_gap_eV": 3.0, "zero_point_energy_kJ_per_mol": 740.8, "entropy_at_298_K_J_per_mol_K": 541, "strongest_harmonic_infrared_bands_[cm⁻¹,km/mol]": [[1383, 142], [1404, 173], [1569, 527], [1618, 370], [3123, 197]], "atoms_Å": "Fe 0.000 0.000 0.000; C 0.376 4.644 0.317; C 1.297 4.018 -0.734; C 2.622 4.768 -0.753; C 0.639 4.116 -2.113; C 1.439 2.538 -0.396; O 0.346 1.890 -0.374; C 2.685 1.964 -0.136; C 2.873 0.616 0.178; C 4.262 0.047 0.452; C 4.512 -1.070 -0.564; C 4.248 -0.543 1.865; C 5.375 1.081 0.349; O 1.927 -0.228 0.259; H 0.204 5.696 0.078; H 0.823 4.592 1.312; H -0.585 4.132 0.344; H 3.119 4.741 0.218; H 3.306 4.367 -1.504; H 2.439 5.816 -1.001; H 1.277 3.680 -2.884; H -0.318 3.595 -2.122; H 0.469 5.164 -2.367; H 3.552 2.598 -0.181; H 3.733 -1.830 -0.503; H 4.531 -0.677 -1.583; H 5.476 -1.542 -0.365; H 4.075 0.235 2.613; H 5.211 -1.011 2.080; H 3.465 -1.294 1.963; H 6.333 0.600 0.558; H 5.248 1.889 1.071; H 5.435 1.515 -0.651"}}, {"species": "thd", "name": "the neutral radical of the 2,2,6,6-tetramethyl-3,5-heptanedionato ligand", "formula": "C11H19O2", "smiles": "CC(C)(C)C(=O)C=C([O])C(C)(C)C", "spin": "doublet", "⟨S²⟩_in_ωB97M-V": 0.768}], "notes_on_the_results": {"doubts": ["In ωB97M-V the broken-symmetry quartet (a mixture of spins, with ⟨S²⟩ = 4.07 in ωB97M-V) of Fe(thd) is only 1 kJ/mol higher, which is too little to be sure of its spin."]}, "run_times": ["search over shapes, conformers and spins, with the learned potential OrbMol-v2, 3 runs (32 to 65 atoms): 176 to 674 s each on 4 vCPUs (AMD EPYC, Intel Xeon).", "PBE0-D3(BJ) relaxations and vibrations, in the DFT code (65 atoms): 706 s on one H200.", "single points in four functionals, with PBE0's charges and bond orders, in the DFT code, 2 runs (65 atoms): 79 to 123 s each on one H200.", "PBE0-D3(BJ) relaxations and vibrations, in the DFT code, 2 runs (32 to 33 atoms): 229 to 4,067 s each on 16 vCPUs (AMD EPYC).", "single points in four functionals, with PBE0's charges and bond orders, in the DFT code, 3 runs (32 to 33 atoms): 104 to 1,443 s each on 16 vCPUs (AMD EPYC).", "PBE0-D3(BJ) single points of the two unrelaxed fragments, in the DFT code (33 atoms): 83 s on 16 vCPUs (AMD EPYC)."]}